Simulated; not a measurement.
{"formula": "TaVF6", "space_group": "R-3m", "property": "band gap and magnetic moments under pressure", "method": {"name": "r²SCAN+U (U = 1 eV on V), from cells of slightly less and more volume with the shape and atoms relaxed, at 0 K", "program": "dft", "known_error": "In our tests of r²SCAN on nine mostly stiff crystals without moments, the gap's dE/d ln V was on average 1.0 eV from the measured one and its dE/dP 7 meV per GPa, though a soft crystal's error per GPa can be many times that, and those tests say nothing of a magnet's slopes."}, "notes": ["The slopes leave out spin–orbit coupling, which can change them.", "The remaining notes are on the crystal's structure and ground state.", "With spin–orbit coupling a gap in r²SCAN+U is usually too narrow, so it needn't be nearer the real one than the gap without.", "The magnetic orders were compared without spin–orbit coupling, which is strong on Ta, and can change which is lowest.", "r²SCAN+U can choose the wrong magnetic order, or give one to a crystal that really has none."], "caution": "Some of these results are doubtful; see the notes after them.", "values": {"gap_slope_with_pressure_meV_per_GPa": 13.6, "gap_slope_with_log_volume_eV": -1.06, "least_direct_gap_slope_with_log_volume_eV": -1.81, "log_moment_slope_with_log_volume": 0.23, "hydrostatic_bulk_modulus_GPa": 78.3}, "structure": {"cell": {"a": 5.892, "c": 13.105}, "sites": [["Ta", "3a", 0, 0, 0], ["V", "3b", 0, 0, 0.5], ["F", "18h", 0.1664, 0.8336, 0.5896]], "relaxed_in": "r²SCAN+U (U = 1 eV on V)", "starting_structure": "a calculated one from the Alexandria database"}, "ground_state": {"method": "r²SCAN+U", "program": "dft", "energy_above_hull_meV_per_atom": 82, "band_gap_eV": 0.82, "band_gap_with_spin_orbit_eV": 0.71, "magnetic_order": "ferrimagnetic"}, "notes_on_the_results": {"notes": ["With 2% less and more volume (steps of 0.02 in ln V), and the shape and atoms relaxed, in the same magnetic order, the pressure changes by +1.63 and −1.51 GPa, which is a bulk modulus of 78.3 GPa. Each 1% of volume changes a by 0.14% and c by 0.72%.", "The r²SCAN+U gap changes by +21 meV when squeezed and by −22 meV when stretched, so dE/d ln V is −1.06 eV and dE/dP is 13.6 meV per GPa.", "The least direct gap changes by +36 meV when squeezed and by −36 meV when stretched, so its dE/d ln V is −1.81 eV and its dE/dP is 23.1 meV per GPa.", "The integral of the spin density's size, which is 0.48 μB per atom, changes by −0.46% when squeezed and by +0.44% when stretched, so d ln m/d ln V is 0.23. The net moment doesn't change.", "Its elastic constants didn't settle whether the structure is mechanically stable, and these results are for it with its symmetry kept.", "The remaining notes are on the crystal's structure and ground state.", "Another structure of this formula, one built by analogy with a form of NbVF₆, in space group P-1, lies 7 meV per atom below the crystal.", "The crystal has moments on Ta, which has no U, and in our tests on such compounds the gap in r²SCAN+U was typically a third of HSE06's."]}, "run_times": {"this_property": ["r²SCAN+U relaxation in a fixed cell, 7 runs (8 atoms, 7×7×7 k-mesh, spin-polarised): from 7 s (1 step) to 12 s (3 steps) on 16 vCPUs (AMD EPYC), summing to 64 s.", "r²SCAN+U single point with band energies, 3 runs (8 atoms, 7×7×7 k-mesh, bands at 46 k-points, spin-polarised): 18 to 22 s each on 4 vCPUs (AMD EPYC), summing to 59 s.", "Together these used 21 vCPU-minutes."]}}